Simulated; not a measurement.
{"formula": "LiGaGe", "space_group": "P6_3mc", "property": "Bader charges", "method": {"name": "r²SCAN, with Bader's analysis of the density", "program": "our DFT code", "known_error": "In our tests on over 100 crystals, our DFT code's and VASP's mean charges of an element differed by 0.01 e in the median, and by about 0.3 e at most, in perchlorates, where our DFT code's match a calculation with all the electrons."}, "notes": ["A Bader charge is not an oxidation state: in a salt it's usually smaller, and in an alloy it also counts how the atoms share the space.", "Our own script averages the atoms' charges, and gives any maximum of the density on a bond between two like atoms of a non-metal or metalloid to those atoms.", "Electrons between the atoms, as in an electride, count as an atom's unless the density has a maximum there.", "The remaining notes are on the crystal's structure and ground state.", "A real form can lie above another if it is made at high pressure or temperature. DFT can also misrank two forms, as r²SCAN puts rutile above anatase, and hcp Co above bcc."], "caution": "The crystal's structure or ground state is in some doubt; see the notes after the results.", "structure": {"cell": {"a": 4.171, "c": 6.792}, "sites": [["Li", "2a", 0, 0, 0], ["Ga", "2b", "1/3", "2/3", 0.2009], ["Ge", "2b", "1/3", "2/3", 0.8164]], "relaxed_in": "r²SCAN", "starting_structure": "a measured one from the Crystallography Open Database"}, "values": {"mean_charges_e": {"Li": 0.88, "Ga": 0.01, "Ge": -0.89}, "mean_basin_volumes_Å3": {"Li": 3.7, "Ga": 20.3, "Ge": 27.2}}, "ground_state": {"method": "r²SCAN", "program": "our DFT code", "energy_above_hull_meV_per_atom": 9, "magnetic_order": "none"}, "notes_on_the_results": {"notes": ["The remaining notes are on the crystal's structure and ground state.", "The crystal lies 9 meV per atom above another structure of this formula, one built by analogy with a form of LiAlGe, in space group F-43m.", "The ground state's bands, in r²SCAN, touch or overlap only slightly, and that functional can close a real gap."]}, "run_times": {"this_property": ["Our DFT code, r²SCAN single point with Bader charges (6 atoms, 1,152 k-points): 18 s on 4 vCPUs (AMD EPYC)."]}}